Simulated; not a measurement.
{"formula": "NaNO2", "space_group": "Imm2", "property": "relaxed structure and ground state", "method": {"name": "LAK", "program": "VASP 6.6.1", "in_general": "The crystal is relaxed with density functional theory in VASP, a plane-wave PAW code, using LAK, a meta-GGA functional, with spin. DFT starts from a learned potential's guess (PET-MAD or PET-OMat) where that lies near the starting structure, and from the starting structure too where the guess goes far. A few collinear magnetic orders are tried wherever a moment survives, and the relaxation keeps the starting symmetry unless such an order lowers it. All this is at 0 K, for perfectly ordered crystals, without zero-point energy, spin–orbit coupling, a Hubbard U or long-range dispersion forces. VASP gives the energies, forces and stresses, and our own optimiser moves the atoms and the cell, with the stress corrected for the finite cutoff."}, "values": {"volume_Å3_per_atom": 12.44, "density_g_per_cm3": 2.3, "formation_energy_eV_per_atom": -0.969, "band_gap_eV": 2.87, "least_direct_gap_eV": 3.05, "magnetic_order": "none"}, "structure": {"cell": {"a": 3.414, "b": 5.34, "c": 5.458}, "sites": [["Na", "2a", 0, 0, 0], ["N", "2a", 0, 0, 0.4629], ["O", "4d", 0, 0.1982, 0.5878]], "relaxed_in": "LAK", "starting_structure": "a measured one from the Crystallography Open Database", "before_relaxation": {"space_group": "Imm2", "cell": {"a": 3.502, "b": 5.379, "c": 5.521}, "sites": [["Na", "2a", 0, 0, 0], ["N", "2a", 0, 0, 0.4656], ["O", "4d", 0, 0.1965, 0.5883]]}}, "measured": ["Measured at 30 K: a = 3.502 Å, b = 5.379 Å and c = 5.521 Å (Gohda et al., Acta Crystallographica B, 2000; COD 2101996). The relaxed volume is 4.3% smaller. In the measured cell, the relaxed fractional coordinates put every atom within 0.01 Å of its measured place."], "notes_on_the_results": {"notes": ["Relaxed NaNO₂: space group Imm2, 4 atoms in the primitive cell, 12.44 Å³ per atom, 2.30 g/cm³", "Neighbours: Na has 6 O (4 at 2.40 and 2 at 2.49 Å) and 1 N at 2.53 Å [1 more N at 2.93 Å]. N has 2 O at 1.26 Å (114° apart) and 1 Na at 2.53 Å. O has 1 N at 1.26 Å and 3 Na (2 at 2.40 and 1 at 2.49 Å). The shortest Na–Na distance is 3.41 Å.", "Formation energy: −0.969 eV per atom, from bcc Na (space group Im-3m), N₂ molecules and O₂ molecules.", "Magnetism: no moments survive from a start with parallel spins.", "Band gap (LAK): 2.87 eV, indirect, from the zone-boundary point k = (0.5, 0.5, 0) to a point near k = (0.44, 0, 0). The least direct gap is 3.05 eV, at a point near k = (0.47, 0.04, 0). Here k is in the reciprocal axes of the conventional cell."]}, "run_times": {"this_calculation": ["The learned potential PET-MAD, first guess at the structure, which DFT may not use (4 atoms): 13 s on 4 vCPUs (Intel Xeon).", "VASP, LAK single point, 2 runs (4 atoms): 37 s (96 k-points, spin-polarised, light settings) and 60 s (384 k-points) on 4 vCPUs (AMD EPYC).", "The learned potential PET-OMat, finite-difference Hessian to precondition DFT's relaxation (4 atoms): 9 s on 4 vCPUs (AMD EPYC).", "VASP, LAK relaxation (4 atoms, 96 k-points, 4 steps): 1.9 min on 4 vCPUs (AMD EPYC).", "VASP, LAK single point with band energies (4 atoms, 180 k-points, bands at 237 k-points): 3.4 min on 4 vCPUs (AMD EPYC).", "Together these used 29 vCPU-minutes."]}}